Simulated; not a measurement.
{"formula": "K2PbCr2O8", "space_group": "R-3m", "property": "Bader charges", "method": {"name": "r²SCAN, with Bader's analysis of the density", "program": "our DFT code", "known_error": "In our tests on over 100 crystals, our DFT code's and VASP's mean charges of an element differed by 0.01 e in the median, and by about 0.3 e at most, in perchlorates, where our DFT code's match a calculation with all the electrons."}, "notes": ["Sites are numbered by element in the order of the structure's list, and are given only where an element's atoms differ by 0.05 e or more.", "A Bader charge is not an oxidation state: in a salt it's usually smaller, and in an alloy it also counts how the atoms share the space.", "Our own script averages the atoms' charges, and gives any maximum of the density on a bond between two like atoms of a non-metal or metalloid to those atoms.", "The values leave out spin–orbit coupling.", "The remaining notes are on the crystal's structure and ground state.", "In a chromate or an alkali metal's vanadate, the gap in r²SCAN can be too wide, as four were by 15 to 23% in our tests.", "With spin–orbit coupling a gap in r²SCAN is usually too narrow, so it needn't be nearer the real one than the gap without."], "structure": {"cell": {"a": 5.693, "c": 20.885}, "sites": [["K", "6c", 0, 0, 0.1983], ["Pb", "3a", 0, 0, 0], ["Cr", "6c", 0, 0, 0.4006], ["O", "6c", 0, 0, 0.3231], ["O", "18h", 0.1584, 0.8416, 0.5739]], "relaxed_in": "r²SCAN", "starting_structure": "a calculated one from the Materials Cloud three-dimensional crystals database, as copied in the data set Massive Atomic Diversity"}, "values": {"mean_charges_e": {"K": 0.88, "Pb": 1.59, "Cr": 2.17, "O": -0.96}, "charges_of_unlike_sites_e": {"O1": -0.92, "O2": -0.98}, "mean_basin_volumes_Å3": {"K": 18.0, "Pb": 20.8, "Cr": 7.0, "O": 15.6}}, "ground_state": {"method": "r²SCAN", "program": "our DFT code", "energy_above_hull_meV_per_atom": 0, "magnetic_order": "none"}, "run_times": {"this_property": ["Our DFT code, r²SCAN single point with Bader charges (13 atoms, 196 k-points): 13 s on 4 vCPUs (AMD EPYC)."]}}